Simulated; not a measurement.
{"property": "binding of a point defect to a dislocation", "host": "ZnO", "host_structure": "wurtzite", "dislocation": "threading mixed (a+c) dislocation", "burgers_vector": "1/3⟨11-23⟩, 6.13 Å long", "line": "[0001]", "glide_plane": "{1-100}", "form": "a bonding from a further search", "defect": "interstitial Na", "series": ["Interstitials at the threading mixed (a+c) dislocation in ZnO, by defect", "Interstitial Na at the dislocations of ZnO, by dislocation"], "definition": "The defect's energy in the perfect crystal less that at its best place found at the core, each over the same cell without it, so that a positive value means attraction. The defect is defined by the atoms added and removed, and may take any shape. The main value has the Fermi level at the middle of each method's own gap, and on each side the charge that HSE06 makes stable there, among those found. The cores' own bands keep their filling.", "cell": "A periodic cell of 672 atoms, 10.4 Å long along the line, has two straight dislocations of opposite sign. Each lies 17 Å from the nearest other, and the cell was strained to cancel its mean stress, except along the line. One dislocation takes the defect.", "method": "Plane-wave PAW DFT in our DFT code, at 0 K, with no vibrations or spin–orbit coupling. Every run has a cutoff of 330 eV (the middle of its fade, and below the program's default for many elements) and Gaussian smearing of 0.01 eV. r²SCAN relaxed the structures, at its own lattice. The values in HSE06 and a dielectric-dependent r²SCAN hybrid (23.0% exact exchange, which is 1/ε∞ in r²SCAN) are single points on those. Each supercell's energy follows our DFT code's search for lower electronic states, magnetic ones included. The reference is a perfect supercell of 672 atoms with the same length along the line. Forces are under 0.02 eV/Å, at the k-point (¼, ¼, ¼). Charged cells have Kumagai and Oba's correction, with r²SCAN's static permittivity (a mean of 9.1), and the two cells are aligned by the potential at the atoms farthest from the cores. A charge counts only where our own test finds its carriers bound to the defect, and not spread through the cell or along a core. A carrier that only a hybrid's own relaxation would trap is missed.", "search": "At the core the learned potential PET-MAD made 96 relaxations, from unlike hollows and other places and from random leaps. At each charge of the main search another learned potential relaxed 76 starts. In 48 more in all, the interstitial had changed places with a near atom. DFT relaxed 7 structures: the lowest of those, and at other charges its own lowest. The perfect crystal was searched likewise, with 4 in DFT.", "known_errors": "This kind of calculation missed its small check against measurements. In Si, r²SCAN binds neutral O 44% and neutral B 90% more strongly than measured, and neutral Au 53% more weakly, though measurements average over sites. A weaker check of sites, mostly against images of nitride alloys, passed with 9 of 10: in eight cases in GaN, AlN and diamond (four from one experiment) r²SCAN puts the solute on the observed side of the core, as its size alone would, and in GaN it picks the dislocation that gathers more Al, but not the one that gathers more Mg. Binding energies in other hosts, and the charge levels, are unchecked. In 15 repeats, a cell with 1.8 times the atoms changed r²SCAN's binding by 0.025 eV (3%) on average, and by up to 0.08 eV (20%) for a charged dopant in GaAs. In 5, a longer line changed it by 0.016 eV (1%) on average. In 29 random cases, two searches from different seeds, one twice as wide and neither with exchanges of atoms, gave main values within 0.05 eV in 25. For a vacancy and an interstitial in SiC they differed by 0.6 and 0.7 eV (19 and 66%). In 6 cases the energy at some charge differed by over 0.1 eV, so the other charges and the levels are less sure. On 67 bindings in 14 semiconductors, r²SCAN in VASP differed by 0.024 eV (2%) on average, and at most by 0.18 eV (43%), for Cu in InP. That leaves out five in which VASP ended in another spin state, and those in which it gave no value. In 58 tests of r²SCAN, PBEsol and RPBE on small cells, these settings gave forces within 0.5% of those at 600 eV with the default cores.", "charge": {"at_the_core": 1, "in_the_perfect_crystal": 1}, "binding_energy_eV": {"r²SCAN": 1.4, "HSE06": 1.44, "dielectric-dependent r²SCAN hybrid": 1.5}, "agreement": "All find attraction. They span 0.10 eV, or 7% of their mean size.", "by_charge": {"+3": {"r²SCAN at the core": "leaves holes in a band", "r²SCAN in the perfect crystal": "not calculated"}, "+1": {"r²SCAN at the core": "5 O + 3 Zn at 2.20–2.73 Å, 0.0 μB", "r²SCAN in the perfect crystal": "6 O + 6 Zn at 2.15–2.65 Å, 0.0 μB", "binding_eV": {"r²SCAN": 1.4, "HSE06": 1.44}}, "0": {"r²SCAN at the core": "leaves electrons in a band", "r²SCAN in the perfect crystal": "leaves electrons in a band"}}, "charge_levels": {"about": "Transitions between the charges that count, in eV above the perfect crystal's valence edge, so with no shallow, hydrogen-like ones. HSE06 has only the charges that r²SCAN makes stable in or near its gap, at the core or in the crystal. The core's are given only within the window in which the clean core stays neutral, as judged by the clean array's bands and by opening or forming a bond to trap two carriers, with like trials of one. Here it's narrowed by a deeper trap, which separate runs found by relaxing a guest's charged form without the guest.", "r²SCAN": {"crystal's_gap": 1.26, "in_the_perfect_crystal": "none found", "window": [0.11, 1.19], "at_the_core": "none found", "binding_eV_with_the_Fermi_level_at_the_window's_ends": [1.4, 1.4]}, "HSE06": {"crystal's_gap": 2.54, "in_the_perfect_crystal": "none found", "window": [0.33, 2.45], "at_the_core": "none found", "binding_eV_with_the_Fermi_level_at_the_window's_ends": [1.44, 1.44]}}, "by_place": {"about": "r²SCAN's binding at each unlike place that it relaxed, with the charge +1 there and in the perfect crystal.", "columns": ["x from the core's middle (Å)", "y", "the clean site's volume (% over the crystal's)", "nearest atoms", "binding (eV)"], "rows": [[0.2, -3.2, 2.6, "5 O + 3 Zn at 2.20–2.73 Å", 1.4], [2.3, -0.3, -1.4, "6 O + 3 Zn at 2.19–2.72 Å", 1.21], [0.2, -2.8, 1.8, "4 O + 4 Zn at 2.21–2.76 Å", 1.17], [0.9, 1.8, -1.8, "4 O + 1 Zn at 2.15–2.63 Å", 1.17]]}, "structures_in_r²SCAN": {"about": "Of the main states. Atoms are given in Å from the guest, with z along the line, and at the core y normal to {1-100}. The crystal's nearest neighbours are 1.97 Å apart. An interstitial's clean site is the six nearest atoms of the clean cell. A Löwdin charge depends on its basis, and suits only a comparison of the two places.", "clean_core": {"period_ang": 5.21, "in_5.21_ang_of_line": {"rings_of_3_4_5_or_7_atoms": {"4": 2}, "atoms_without_their_four_usual_neighbours": {"Zn bonded to 3 O": 1, "Zn bonded to 5 O": 1}}, "shortest_and_longest_bonds_ang": {"Zn–O": [1.88, 2.33]}, "least_and_greatest_bond_angle_deg": [82, 165]}, "at_the_core": {"ang_from_the_core's_middle": 3.2, "side": "away from the extra half-plane (stretched)", "clean_site's_Voronoi_volume_percent_over_the_crystal's": 2.6, "electron's_potential_energy_at_the_clean_site_over_the_far_atoms'_eV": 0.06, "nearest_atoms": "5 O + 3 Zn at 2.20–2.73 Å", "host_atoms_that_moved_over_0.3_bonds": 1, "Lowdin_charge_e": 0.66, "moment_added_to_the_cell_muB": 0.0, "charge_correction_eV": 0.05, "atoms": ["Na 0.00 0.00 0.00", "O -1.71 -0.89 -1.07", "O 1.07 1.91 0.66", "O 2.10 -1.04 0.04", "O -1.96 0.71 1.22", "Zn -2.23 0.97 -0.85", "O -0.73 2.00 -1.62", "Zn 0.90 -2.46 0.57", "Zn 1.20 2.06 -1.34", "Zn -0.77 2.17 1.65", "Zn 2.56 0.77 1.08", "Zn -1.51 -1.02 2.37", "O 0.40 -1.88 2.32", "Zn 1.98 -1.11 -2.03", "O 2.47 0.82 -2.15", "Zn -1.58 -0.95 -2.97", "O 0.32 -1.84 -2.97"]}, "in_the_perfect_crystal": {"nearest_atoms": "6 O + 6 Zn at 2.15–2.65 Å", "host_atoms_that_moved_over_0.3_bonds": 0, "Lowdin_charge_e": 0.68, "moment_added_to_the_cell_muB": 0.0, "charge_correction_eV": 0.06, "atoms": ["Na 0.00 0.00 0.00", "O 1.62 -0.94 1.07", "O 0.00 1.87 1.07", "O -1.62 -0.94 1.07", "O 1.57 0.90 -1.46", "O 0.00 -1.81 -1.46", "O -1.57 0.90 -1.46", "Zn 0.00 2.13 -1.01", "Zn -1.84 -1.06 -1.00", "Zn 1.84 -1.06 -1.01", "Zn 1.69 0.97 1.80", "Zn -1.69 0.97 1.80", "Zn 0.00 -1.95 1.80"]}}, "run_times": ["r²SCAN relaxation of the host alone in the dipole's cell, with a search for lower electronic states, in our DFT code (672 atoms): 1,126 s on 32 vCPUs (AMD EPYC).", "a search of a defect's sites and shapes, with the learned potential PET-MAD, 2 runs (672 atoms): 539 to 855 s each on 16 vCPUs (AMD EPYC, Intel Xeon).", "r²SCAN relaxation of the defect in the dipole's cell, with a search for lower electronic states, in our DFT code, 7 runs (673 atoms): 39 to 109 s each on one H100.", "relaxations with a learned potential, and not DFT, 10 runs (673 atoms): 8 to 49 s each on one shared H100.", "r²SCAN relaxation of the host after the guest has left, in the dipole's cell, with a search for lower electronic states, in our DFT code (672 atoms): 46 s on one H100.", "HSE06 single point of the defect in the dipole's cell, with a search for lower electronic states, in our DFT code (673 atoms): 87 s on one H100.", "HSE06 single point of the host alone in the dipole's cell, with a search for lower electronic states, in our DFT code (672 atoms): 87 s on one H100.", "r²SCAN relaxation of carriers that the clean core traps, in the dipole's cell, with a search for lower electronic states, in our DFT code, 6 runs (672 atoms): 1,038 to 6,710 s each on 32 vCPUs (AMD EPYC, Intel Xeon).", "dielectric-dependent r²SCAN hybrid single point of the defect in the dipole's cell, with a search for lower electronic states, in our DFT code (673 atoms): 111 s on one H100.", "dielectric-dependent r²SCAN hybrid single point of the host alone in the dipole's cell, with a search for lower electronic states, in our DFT code (672 atoms): 110 s on one H100.", "r²SCAN relaxation of the host alone in the perfect supercell, with a search for lower electronic states, in our DFT code (672 atoms): 620 s on 32 vCPUs (AMD EPYC).", "r²SCAN relaxation of the defect in the perfect supercell, with a search for lower electronic states, in our DFT code, 4 runs (673 atoms): 42 to 44 s each on one H100.", "HSE06 single point of the defect in the perfect supercell, with a search for lower electronic states, in our DFT code (673 atoms): 85 s on one H100.", "HSE06 single point of the host alone in the perfect supercell, with a search for lower electronic states, in our DFT code (672 atoms): 86 s on one H200.", "dielectric-dependent r²SCAN hybrid single point of the defect in the perfect supercell, with a search for lower electronic states, in our DFT code (673 atoms): 122 s on one H100.", "dielectric-dependent r²SCAN hybrid single point of the host alone in the perfect supercell, with a search for lower electronic states, in our DFT code (672 atoms): 106 s on one H200."]}